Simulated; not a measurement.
{"material": "AlN with Gd on 41.7% of the cation sites, stress-free", "wanted": "its permittivity, stiffness and piezoelectric constants", "series": ["AlN with 20 X on cation sites, in a cell of 48 formula units, stress-free: the element X changes", "AlN with n Gd on cation sites, in a cell of 48 formula units, stress-free: the number n changes"], "method": "Plane-wave PAW DFT in our DFT code, at 0 K, in a neutral periodic cell of 48 formula units, Al28Gd20N48, with a smooth cutoff centred at 570 eV (510 in HSE06). Structures were searched with the learned potential PET-MAD, and relaxed on the forces of r²SCAN+rVV10. The cations are in one fixed quasi-random arrangement. The cell's a and c are relaxed, and it keeps its hexagonal shape. The 4f shell of Gd is held in the core. Values in r²SCAN, PBEsol, LDA and HSE06 are each relaxed again in that functional, on its own lattice. Gaps are between the last filled and the first empty level on four k-points that include Γ, after a search for lower electronic states. Optical permittivities and Born charges are by perturbation theory, on k-points that our DFT code refines. The ions' harmonic response, the stiffness and the Berry phases are by finite differences on the k-point (¼, ¼, ¼), and in HSE06 on those four points.", "definitions": "Permittivities are relative and at fixed strain, stiffnesses are at fixed field, and piezoelectric constants are the proper ones. All are those of one domain, with no part from moving walls, hopping defects or a change of phase. Axis 3 is c, from a cation to the anion that it bonds along c, and the tensors are averaged about it. d33f = e33/C33 and e31f = e31 − e33·C13/C33 are a clamped film's, kt² = e33²/(e33² + ε₀·ε33·C33), and the sound speed is the longitudinal one at open circuit. The effective polar frequency is that at which one vibration with all the Born charges' strength would give the ions' part of the permittivity. The shifts are means along axis 3, for a field or a strain along it, and linearity is tested only there. Coordinations are Hoppe's effective ones.", "known_errors": ["Mean errors of r²SCAN+rVV10 against measurements at room temperature, with marks that were set beforehand: undoped wurtzites' stiffness, 5% on 15 values (mark 10%); undoped wurtzites' piezoelectric constants, 17% on 6 values (mark 20%); undoped wurtzites' static permittivity, 8% on 5 values (mark 15%); AlScN's stiffness, 5% on 14 values (mark 10%) and 8% on 6 changes with doping (mark 50%); AlScN's piezoelectric constants e, 10% on 11 values (mark 20%) and 22% on 2 changes with doping (mark 50%); AlScN's piezoelectric constants d, 13% on 7 values (mark 30%); d33 in wurtzite alloys other than AlScN, 57% on 4 values (mark 30%), which misses; their gain in d33, 37% on 6 changes with doping (mark 50%); AlN alloys' coupling, 36% on 7 values (mark 30%) and 65% on 2 changes with doping (mark 50%), which misses; AlN alloys' sound speed, 6% on 5 values (mark 7%) and 20% on 3 changes with doping (mark 50%); AlN alloys' static permittivity, 19% on 8 values (mark 20%); wurtzites' optical permittivity, 12% on 11 values (mark 10%) and 37% on 5 changes with doping (mark 50%), which misses.", "For AlN and its alloys alone, the sizes were off by these amounts: static permittivity −35 to +15% (9 values); constants e −13 to +24% (14 values); constants d −22 to +28% (9 values); coupling −4 to +94% (7 values); stiffness −16 to +14% (19 values); optical permittivity −6 to −3% (3 values).", "Most alloys' measured values are films' or resonators', and laboratories differ by up to about half, so that error may not all be the method's. Strained films, GaN's piezoelectric constants and hosts other than AlN, GaN and ZnO weren't checked against measurements.", "Against denser k-meshes, in three alloys, the semilocal permittivities, stiffnesses and e33 moved by 0.2% at most, and the shears' e by under 2%.", "In 8 polar cells VASP, along our DFT code's patterns of shifts, differed on average by 12.6% in the ions' part of ε33, 1.2% in e33 and 0.3% in C33.", "In 12 nitride alloys, the standard deviation between two or three quasi-random arrangements was 0 to 8% in e33, 1 to 12% in d33f and 0 to 5% in ε33."], "phases": {"wurtzite": {"static_permittivity_33": {"r²SCAN+rVV10": 14.21, "r²SCAN": 14.29, "PBEsol": 14.93, "LDA": 14.66, "HSE06": 14.62}, "static_permittivity_11": {"r²SCAN+rVV10": 11.68, "r²SCAN": 11.87, "PBEsol": 12.08, "LDA": 11.87, "HSE06": 11.79}, "optical_permittivity_33": {"r²SCAN+rVV10": 5.7, "r²SCAN": 5.66, "PBEsol": 6.28, "LDA": 6.23, "HSE06": 5.37}, "optical_permittivity_11": {"r²SCAN+rVV10": 5.68, "r²SCAN": 5.63, "PBEsol": 6.22, "LDA": 6.2, "HSE06": 5.3}, "e33_C_per_m2": {"r²SCAN+rVV10": 1.9, "r²SCAN": 1.84, "PBEsol": 1.98, "LDA": 2.05, "HSE06": 2.01}, "e31_C_per_m2": {"r²SCAN+rVV10": -0.72, "r²SCAN": -0.67, "PBEsol": -0.71, "LDA": -0.75, "HSE06": -0.61}, "e15_C_per_m2": {"r²SCAN+rVV10": -0.45, "r²SCAN": -0.42, "PBEsol": -0.43, "LDA": -0.46, "HSE06": -0.39}, "d33_pm_per_V": {"r²SCAN+rVV10": 19.1, "r²SCAN": 18.3, "PBEsol": 22.1, "LDA": 22.5, "HSE06": 20.9}, "d31_pm_per_V": {"r²SCAN+rVV10": -9.0, "r²SCAN": -8.7, "PBEsol": -10.1, "LDA": -10.3, "HSE06": -9.3}, "d15_pm_per_V": {"r²SCAN+rVV10": -7.6, "r²SCAN": -7.0, "PBEsol": -7.6, "LDA": -7.8, "HSE06": -6.2}, "d33f_pm_per_V": {"r²SCAN+rVV10": 9.05, "r²SCAN": 8.78, "PBEsol": 10.15, "LDA": 10.04, "HSE06": 10.12}, "e31f_C_per_m2": {"r²SCAN+rVV10": -1.78, "r²SCAN": -1.68, "PBEsol": -1.89, "LDA": -1.99, "HSE06": -1.78}, "thickness_coupling_kt2_percent": {"r²SCAN+rVV10": 12.0, "r²SCAN": 11.3, "PBEsol": 13.2, "LDA": 13.7, "HSE06": 13.6}, "C33_GPa": {"r²SCAN+rVV10": 210, "r²SCAN": 209, "PBEsol": 195, "LDA": 204, "HSE06": 199}, "C11_GPa": {"r²SCAN+rVV10": 215, "r²SCAN": 211, "PBEsol": 210, "LDA": 219, "HSE06": 213}, "C12_GPa": {"r²SCAN+rVV10": 116, "r²SCAN": 110, "PBEsol": 115, "LDA": 122, "HSE06": 114}, "C13_GPa": {"r²SCAN+rVV10": 118, "r²SCAN": 115, "PBEsol": 116, "LDA": 123, "HSE06": 115}, "C44_GPa": {"r²SCAN+rVV10": 59, "r²SCAN": 60, "PBEsol": 58, "LDA": 59, "HSE06": 63}, "sound_speed_along_c_km_per_s": {"r²SCAN+rVV10": 6.36, "r²SCAN": 6.35, "PBEsol": 6.16, "LDA": 6.24, "HSE06": 6.28}, "gap_eV": {"r²SCAN+rVV10": 2.66, "r²SCAN": 2.69, "PBEsol": 2.21, "LDA": 2.29, "HSE06": 3.21}, "lattice_constants_A": {"r²SCAN+rVV10": [3.418, 5.295], "r²SCAN": [3.425, 5.309], "PBEsol": [3.42, 5.277], "LDA": [3.392, 5.231], "HSE06": [3.445, 5.261]}, "what_explains_them_in_r²SCAN+rVV10": {"c_over_a": 1.549, "mean_u": 0.3914, "least_and_most_buckling_of_a_column_A": [0.25, 0.83], "volume_per_cation_site_A3": 26.78, "density_g_per_cm3": 5.906, "by_element": {"Al": {"coordination": 3.9, "bond_A": 1.93, "bader_charge_e": 2.47, "born_charge_11_33_e": [2.66, 2.77], "shift_against_N_pm_per_MV_per_cm": 0.31, "shift_against_N_pm_per_percent_of_strain": 0.82}, "Gd": {"coordination": 4.0, "bond_A": 2.263, "bader_charge_e": 1.85, "born_charge_11_33_e": [3.2, 3.33], "shift_against_N_pm_per_MV_per_cm": 0.53, "shift_against_N_pm_per_percent_of_strain": 2.12}, "N": {"coordination": 3.2, "bond_A": 1.994, "bader_charge_e": -2.21, "born_charge_11_33_e": [-2.89, -3.0]}}, "largest_shear_stress_that_the_held_shape_leaves_GPa": 1.2, "effective_polar_frequency_11_33_per_cm": [489, 427], "ions'_part_of_the_permittivity_33": {"linear": 8.51, "between fields of ±1 MV/cm": 8.48}, "with_the_ions_clamped": {"e33_C_per_m2": -0.6, "C33_GPa": 331}, "ions'_part_of_e33_C_per_m2": {"linear": 2.5, "between strains of ±0.5%": 2.51}}}}, "changes": {"from": "AlN, stress-free", "the wurtzite phase's static permittivity along c": {"r²SCAN+rVV10": 5.06, "r²SCAN": 5.12, "PBEsol": 5.14, "LDA": 5.13, "HSE06": 5.47, "methods_agree_on_the_sign": "yes"}, "the wurtzite phase's e33, in C/m²": {"r²SCAN+rVV10": 0.39, "r²SCAN": 0.38, "PBEsol": 0.39, "LDA": 0.41, "HSE06": 0.48, "methods_agree_on_the_sign": "yes"}, "the wurtzite phase's d33 with its plane clamped, in pm/V": {"r²SCAN+rVV10": 5.13, "r²SCAN": 4.97, "PBEsol": 5.67, "LDA": 5.61, "HSE06": 6.1, "methods_agree_on_the_sign": "yes"}, "the wurtzite phase's thickness coupling kt², in %": {"r²SCAN+rVV10": 5.2, "r²SCAN": 4.9, "PBEsol": 5.6, "LDA": 5.8, "HSE06": 6.5, "methods_agree_on_the_sign": "yes"}, "the wurtzite phase's C33, in GPa": {"r²SCAN+rVV10": -174, "r²SCAN": -175, "PBEsol": -159, "LDA": -167, "HSE06": -182, "methods_agree_on_the_sign": "yes"}}, "r²SCAN+rVV10_structure_of_the_wurtzite_phase": {"cell_A": [[10.253, 0.0, 0.0], [0.0, 11.84, 0.0], [0.0, 0.0, 10.591]], "fractional_positions": {"Al": "0.0006 0.0083 0.9821; 0.1653 0.2372 0.9893; 0.9894 0.0139 0.5074; 0.1401 0.2567 0.5116; 0.9921 0.1693 0.7502; 0.1507 0.4081 0.7520; 0.9922 0.6704 0.2710; 0.1502 0.9225 0.2581; 0.9856 0.4936 0.5214; 0.9873 0.6695 0.7440; 0.1545 0.9199 0.7490; 0.3349 0.1752 0.2623; 0.5073 0.4068 0.2682; 0.5200 0.2502 0.5027; 0.5030 0.7522 0.9978; 0.5241 0.9242 0.2547; 0.5110 0.9070 0.7510; 0.8349 0.2506 0.9799; 0.6848 0.0025 0.5106; 0.8368 0.2515 0.5228; 0.6794 0.1626 0.7391; 0.8300 0.4151 0.7461; 0.6588 0.4927 0.9944; 0.8445 0.9073 0.2602; 0.6874 0.4977 0.5134; 0.8333 0.7392 0.5097; 0.6764 0.6651 0.7561; 0.8451 0.9184 0.7359", "Gd": "0.0074 0.1505 0.2424; 0.1569 0.4062 0.2473; 0.9861 0.4925 0.9794; 0.1374 0.7683 0.0125; 0.1428 0.7677 0.4925; 0.3366 0.9946 0.0076; 0.5075 0.2516 0.0047; 0.3387 0.0096 0.4745; 0.3250 0.1573 0.7294; 0.5106 0.4155 0.7330; 0.3298 0.4954 0.0026; 0.3367 0.6793 0.2462; 0.3272 0.4866 0.4924; 0.5242 0.7592 0.5045; 0.3248 0.6810 0.7526; 0.6841 0.9990 0.9828; 0.6782 0.1603 0.2620; 0.8314 0.4178 0.2589; 0.8254 0.7582 0.9935; 0.6698 0.6615 0.2400", "N": "0.0003 0.9731 0.1649; 0.1895 0.2283 0.1703; 0.9863 0.1719 0.4608; 0.1262 0.4077 0.4566; 0.0009 0.0089 0.6862; 0.1354 0.2569 0.6888; 0.9987 0.1676 0.9369; 0.1609 0.3877 0.9335; 0.9975 0.5300 0.1907; 0.1433 0.7644 0.2409; 0.9757 0.6472 0.4532; 0.1336 0.9539 0.4262; 0.9934 0.4996 0.7073; 0.1316 0.7650 0.7087; 0.9891 0.6671 0.9177; 0.1513 0.9396 0.9237; 0.3432 0.0048 0.2336; 0.4897 0.2512 0.2233; 0.3252 0.2044 0.4516; 0.5385 0.4074 0.4547; 0.3360 0.9601 0.6954; 0.5225 0.2307 0.6805; 0.3239 0.1704 0.9361; 0.5089 0.4242 0.9377; 0.3514 0.4868 0.2359; 0.5102 0.7810 0.1798; 0.3335 0.6762 0.4659; 0.5402 0.9377 0.4299; 0.3048 0.4913 0.7115; 0.5301 0.7513 0.7103; 0.3347 0.6862 0.9788; 0.5105 0.8972 0.9263; 0.6898 0.9801 0.1987; 0.8430 0.2517 0.1603; 0.6838 0.1650 0.4732; 0.8347 0.4079 0.4771; 0.6767 0.9957 0.6950; 0.8353 0.2506 0.7012; 0.6863 0.1748 0.9190; 0.8021 0.4049 0.9267; 0.6439 0.4788 0.1751; 0.8546 0.7567 0.2089; 0.6921 0.6480 0.4504; 0.8416 0.9158 0.4511; 0.6940 0.5153 0.6906; 0.8308 0.7526 0.6938; 0.6471 0.6510 0.9444; 0.8646 0.9271 0.9100"}}, "run_times": ["one phase's search with PET-MAD, and its r²SCAN+rVV10 relaxations in our DFT code (96 atoms): 242 s on 4 vCPUs (AMD EPYC).", "one phase's search with PET-MAD, and its r²SCAN+rVV10 relaxations in our DFT code (96 atoms): 333 s on 8 vCPUs (AMD EPYC).", "r²SCAN+rVV10 relaxations and responses to fields and strains, for 1 phase, in our DFT code (96 atoms): 1,229 s on 8 vCPUs (AMD EPYC).", "the phases relaxed again in r²SCAN, in our DFT code, with steps from PET-MAD (96 atoms): 74 s on 4 vCPUs (AMD EPYC).", "r²SCAN relaxations and responses to fields and strains, for 1 phase, in our DFT code (96 atoms): 862 s on 8 vCPUs (AMD EPYC).", "the phases relaxed again in PBEsol, in our DFT code, with steps from PET-MAD (96 atoms): 56 s on 4 vCPUs (AMD EPYC).", "PBEsol relaxations and responses to fields and strains, for 1 phase, in our DFT code (96 atoms): 625 s on 8 vCPUs (AMD EPYC).", "the phases relaxed again in LDA, in our DFT code, with steps from PET-MAD (96 atoms): 56 s on 4 vCPUs (AMD EPYC).", "LDA relaxations and responses to fields and strains, for 1 phase, in our DFT code (96 atoms): 468 s on 8 vCPUs (AMD EPYC).", "HSE06 relaxations and responses to fields and strains, for 1 phase, in our DFT code (96 atoms): 172 s on one H200."]}